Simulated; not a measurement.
{"formula": "MgHgSe2", "space_group": "P1", "property": "band gap", "method": {"name": "HSE06, without phonons or spin–orbit coupling, but for the values that name the coupling", "program": "dft", "known_error": "In our tests on 150 semiconductors to which it gave 1 to 4 eV, HSE06 missed the measured gap by 0.3 eV on average, and was up to about 1 eV too narrow in ionic ones."}, "notes": ["The change that spin–orbit coupling makes to the gap is from HSE06 made self-consistent with it.", "In our tests on 16 gaps under 4 eV, HSE06 with the coupling was 0.2 eV narrower than measured on average, and it can be 1 eV narrower in an ionic crystal."], "caution": "The crystal's structure or ground state is in some doubt; see the notes after the results.", "structure": {"cell": {"a": 4.01, "b": 6.651, "c": 8.079, "alpha": 89.31, "beta": 77.07, "gamma": 87.2}, "sites": [["Mg", "1a", 0, 0, 0], ["Mg", "1a", 0.3419, 0.4776, 0.3008], ["Hg", "1a", 0.7243, 0.5425, 0.8002], ["Hg", "1a", 0.8851, 0.0084, 0.5221], ["Se", "1a", 0.2392, 0.6873, 0.576], ["Se", "1a", 0.4834, 0.7513, 0.0763], ["Se", "1a", 0.5816, 0.1691, 0.8182], ["Se", "1a", 0.8788, 0.2402, 0.2658]], "relaxed_in": "r²SCAN+rVV10", "starting_structure": "a calculated one from the Alexandria database"}, "values": {"band_gap_eV": 1.75, "gap_type": "direct", "valence_top_at": "Γ", "conduction_bottom_at": "Γ", "least_direct_gap_eV": 1.75, "band_gap_with_spin_orbit_eV": 1.68, "least_direct_gap_with_spin_orbit_eV": 1.68}, "ground_state": {"method": "r²SCAN+rVV10", "program": "dft", "energy_above_hull_meV_per_atom": 69, "band_gap_eV": 1.33, "band_gap_with_spin_orbit_eV": 1.28, "magnetic_order": "none"}, "notes_on_the_results": {"notes": ["The remaining notes are on the crystal's structure and ground state.", "Another structure of this formula, one from Alexandria in space group Pmn2_1, lies 34 meV per atom below the crystal."]}, "run_times": {"this_property": ["HSE06 single point with band energies (8 atoms, 72 k-points, bands at 4 k-points): 32 s on 16 vCPUs (AMD EPYC).", "HSE06 single point (8 atoms, 16 k-points): 10 s on 16 vCPUs (AMD EPYC).", "HSE06+SOC single point (8 atoms, 16 k-points): 48 s on 16 vCPUs (AMD EPYC).", "Together these used 24 vCPU-minutes."]}}